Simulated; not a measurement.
{"material": "amorphous C₆₁Si₃₃H₆ at 2.788 g/cm³", "family": "covalent amorphous films", "design": {"base": "C", "second": "H", "second_percent": 6, "third": "Si", "third_percent": 33, "fourth": null, "fourth_percent": 0, "packing": 104}, "nominal_atomic_percent": {"C": 61.0, "H": 6.0, "Si": 33.0}, "method": "One cell of this glass, which learned potentials quenched from the melt and DFT then relaxed. One cell's values scatter about the glass's. Springs hindered gas molecules from forming while it was hot, and where there is Si they also hinder any O from bonding to C or H. The density is an input. So fast a quench leaves far more dangling bonds than a real film has, and the composition may really crystallise or unmix. VASP then calculated the cells in r²SCAN+rVV10 at one k-point, without spin. A cell counts as relaxed if no force is over 0.15 eV/Å. A learned potential proposes how the ions follow a strain or a field, and directions in which it slides are pinned. That can leave one cell's modulus a fifth too high. The moduli are Voigt's averages, an upper bound. Neighbours are counted within 0.4 Å of the sum of their covalent radii but not across four-membered rings, and their means are over the atoms other than hydrogen. The mean bond length averages each kind of bond's median, and leaves out bonds to hydrogen. The formation energy is from the elements' crystals and molecules, whose runs had their own cutoff and k-meshes, with no correction. The electrons' responses are plain r²SCAN's. The spectrum is of independent electrons on a finer mesh, with the empty bands raised by HSE06's shift. The index is at 633 nm, from ε∞ in a finite field, with that spectrum's dispersion. A defect's absorption can pull a cell's index below √ε∞.", "check_against_measurements": {"summary": "Against measurements on deposited films, at their measured densities, this method's mean error, and its root-mean-square error in a change, were: Young's modulus 15% high and 31% (9 cases, and 4 with no value); index 31% high and 76% (10 cases, and 7 with no value); dielectric constant κ 4% low and 23% (13 cases, and 1 with no value). Over amorphous materials of all sorts, they were 1% high and 2% for 50 bond lengths, and 1% high and 13% for 53 coordination numbers. The index did no better than predicting no change. No formation energy or thermal conductivity was compared.", "properties": {"Young's modulus": {"bar": "missed, with an error in a change of 31%, against a bar of 22% and 143% for predicting no change", "least_change_taken_as_resolved": "37%"}, "dielectric constant κ": {"bar": "missed, with an error in a change of 23%, against a bar of 15% and 40% for predicting no change", "least_change_taken_as_resolved": "27%"}, "mean bond length": {"bar": "missed, with an error in a change of 2.7% among films, against a bar of 2% and 22% for predicting no change", "least_change_taken_as_resolved": "4%"}, "mean coordination number": {"bar": "missed, with an error in a change of 13% (15% among films), against a bar of 10% and 69% for predicting no change", "least_change_taken_as_resolved": "17%"}}, "failed": {"refractive index": "an error in a change of 76%, against a bar of 3.5% and 18% for predicting no change"}}, "atoms_in_the_cell": {"C": 63, "H": 6, "Si": 34}, "density_g_per_cm3": 2.788, "youngs_modulus_gpa": 307.112, "mean_coordination": 3.856, "mean_bond_length_angstrom": 1.824, "formation_energy_ev_per_atom": 0.369, "pressure_gpa": -6.61, "static_dielectric_constant": 13.102, "refractive_index": 2.805, "bulk_modulus_gpa": 159.61, "shear_modulus_gpa": 130.208, "electronic_dielectric_constant": 8.624, "hse06_gap_between_levels_at_gamma_ev": 0.802, "failures": [], "structure_from_the_learned_potential": {"cubic_cell_side_angstrom": 10.076, "positions_angstrom": {"C": [[4.358, 8.742, 6.936], [5.627, 9.05, 8.178], [3.53, 1.871, 7.478], [6.22, 0.481, 3.5], [0.188, 2.376, 8.665], [8.871, 10.01, 9.974], [0.167, 7.802, 2.138], [6.365, 3.74, 2.093], [8.684, 9.765, 4.698], [5.701, 7.712, 3.545], [0.133, 6.082, 4.354], [0.142, 1.547, 1.208], [3.016, 1.445, 3.882], [4.046, 1.864, 0.79], [8.886, 2.148, 0.915], [0.004, 5.072, 3.16], [3.066, 8.111, 8.88], [6.247, 0.381, 7.768], [7.48, 5.18, 9.715], [2.586, 4.267, 8.987], [9.635, 8.236, 7.014], [5.196, 8.484, 2.267], [4.665, 5.445, 4.151], [8.97, 2.416, 9.402], [6.949, 8.131, 8.454], [7.674, 9.111, 5.706], [8.039, 1.118, 4.948], [3.264, 7.127, 2.902], [3.156, 2.96, 6.323], [2.112, 6.063, 6.699], [7.868, 4.621, 5.156], [2.969, 8.903, 7.617], [5.036, 5.23, 7.297], [7.297, 7.144, 7.313], [5.815, 2.246, 5.246], [3.916, 4.384, 3.64], [7.848, 6.033, 0.756], [7.896, 9.24, 1.057], [1.835, 8.611, 4.849], [0.687, 4.974, 0.595], [1.018, 0.859, 6.263], [5.303, 7.665, 0.921], [8.193, 1.282, 9.91], [8.158, 1.615, 6.378], [6.284, 4.328, 7.546], [0.348, 0.343, 0.26], [3.497, 6.011, 1.667], [4.933, 6.286, 1.294], [1.192, 1.231, 9.141], [4.571, 9.644, 5.745], [3.297, 4.559, 2.291], [2.838, 9.409, 1.557], [6.758, 1.377, 4.454], [5.107, 0.766, 0.445], [8.261, 7.757, 6.27], [1.758, 7.527, 9.456], [1.173, 2.174, 1.833], [0.37, 3.343, 5.39], [9.797, 5.304, 7.72], [3.662, 8.643, 2.598], [7.614, 0.242, 7.029], [7.174, 7.085, 3.343], [4.509, 6.758, 3.726]], "H": [[5.026, 5.991, 8.09], [8.382, 3.287, 9.152], [6.369, 6.956, 6.779], [3.744, 7.275, 8.629], [5.527, 5.202, 4.762], [5.116, 5.83, 6.393]], "Si": [[6.203, 3.886, 9.38], [6.986, 3.371, 6.145], [2.271, 5.835, 0.139], [8.277, 6.384, 4.813], [7.858, 5.457, 7.947], [2.979, 2.39, 9.304], [1.807, 2.17, 5.228], [1.24, 8.784, 0.859], [4.743, 3.558, 1.248], [9.102, 3.775, 4.116], [6.401, 1.463, 9.371], [0.301, 9.394, 5.637], [6.571, 5.619, 2.067], [2.807, 7.669, 6.193], [9.878, 2.144, 6.776], [2.754, 1.191, 2.006], [8.539, 8.601, 2.766], [3.236, 4.621, 7.273], [1.352, 7.346, 3.593], [0.707, 6.923, 7.874], [1.333, 4.049, 2.104], [2.152, 0.52, 7.639], [9.608, 6.043, 1.56], [7.924, 2.946, 2.302], [7.091, 7.72, 0.228], [0.592, 5.146, 5.958], [8.528, 9.213, 8.246], [5.025, 1.15, 6.633], [6.171, 10.041, 1.837], [3.307, 9.694, 4.298], [4.152, 2.784, 4.6], [0.68, 4.2, 8.959], [4.397, 9.047, 9.91], [6.029, 9.177, 4.701]]}}, "structure_relaxed_by_dft": {"cubic_cell_side_angstrom": 10.076, "positions_angstrom": {"C": [[4.596, 9.004, 7.104], [5.778, 9.163, 7.973], [3.566, 1.832, 7.474], [6.243, 0.454, 3.462], [0.228, 2.342, 8.638], [8.885, 10.005, 9.958], [0.103, 7.814, 2.083], [6.374, 3.797, 2.123], [8.706, 9.772, 4.649], [5.609, 7.72, 3.696], [0.074, 6.12, 4.343], [0.139, 1.537, 1.194], [3.03, 1.434, 3.864], [4.047, 1.848, 0.778], [8.878, 2.126, 0.893], [10.057, 5.116, 3.141], [3.166, 8.031, 8.839], [6.38, 0.445, 7.658], [7.477, 5.194, 9.723], [2.598, 4.255, 8.981], [9.664, 8.212, 6.992], [5.106, 8.423, 2.425], [4.426, 5.441, 4.343], [8.994, 2.379, 9.372], [6.955, 8.186, 8.43], [7.71, 9.164, 5.725], [8.095, 1.163, 4.847], [3.145, 7.133, 2.973], [3.189, 2.933, 6.303], [2.1, 6.013, 6.604], [7.905, 4.628, 5.151], [3.225, 8.643, 7.468], [5.044, 5.228, 7.404], [7.315, 7.164, 7.308], [5.857, 2.279, 5.163], [3.885, 4.401, 3.655], [7.797, 6.062, 0.756], [7.88, 9.252, 1.049], [1.752, 8.626, 4.787], [0.659, 4.981, 0.569], [1.066, 0.832, 6.236], [5.267, 7.701, 0.878], [8.191, 1.263, 9.879], [8.215, 1.646, 6.299], [6.302, 4.304, 7.558], [0.354, 0.333, 0.237], [3.476, 6.062, 1.742], [4.9, 6.421, 1.402], [1.223, 1.169, 9.136], [4.596, 9.688, 5.758], [3.315, 4.569, 2.269], [2.837, 9.379, 1.525], [6.806, 1.408, 4.36], [5.087, 0.711, 0.416], [8.272, 7.772, 6.26], [1.785, 7.506, 9.384], [1.163, 2.183, 1.826], [0.409, 3.33, 5.319], [9.811, 5.283, 7.706], [3.597, 8.612, 2.662], [7.736, 0.291, 6.961], [7.067, 7.058, 3.427], [4.194, 6.871, 4.137]], "H": [[5.0, 5.847, 8.319], [8.411, 3.253, 9.089], [6.391, 6.952, 6.767], [3.87, 7.182, 8.812], [5.107, 5.173, 5.14], [5.144, 5.973, 6.61]], "Si": [[6.241, 3.839, 9.398], [7.015, 3.378, 6.109], [2.265, 5.828, 0.131], [8.249, 6.395, 4.823], [7.888, 5.464, 7.914], [2.979, 2.363, 9.284], [1.84, 2.152, 5.205], [1.194, 8.75, 0.811], [4.759, 3.515, 1.292], [9.124, 3.773, 4.074], [6.393, 1.418, 9.338], [0.292, 9.385, 5.619], [6.57, 5.67, 2.154], [2.862, 7.499, 5.826], [9.929, 2.136, 6.727], [2.745, 1.204, 2.009], [8.49, 8.642, 2.781], [3.244, 4.6, 7.245], [1.242, 7.371, 3.543], [0.761, 6.902, 7.803], [1.318, 4.069, 2.091], [2.224, 0.418, 7.575], [9.585, 6.051, 1.545], [7.962, 2.993, 2.262], [7.063, 7.769, 0.209], [0.56, 5.122, 5.916], [8.593, 9.24, 8.212], [5.09, 1.22, 6.577], [6.167, 9.989, 1.816], [3.262, 9.697, 4.339], [4.185, 2.777, 4.58], [0.697, 4.187, 8.943], [4.146, 9.083, 0.086], [6.072, 9.214, 4.727]]}}, "run_times": ["melt and quenches on learned NEPs in LAMMPS, and an anneal on PET-MAD-S 1.6, 6 runs (102 to 103 atoms): 5,477 to 6,708 s each on 4 vCPUs (AMD EPYC).", "r²SCAN+rVV10 relaxation in VASP, 4 runs (103 atoms): 238 to 781 s each on 16 vCPUs (AMD EPYC, Intel Xeon).", "r²SCAN response to a field in VASP, 3 runs (103 atoms): 1,578 to 1,821 s each on 16 vCPUs (AMD EPYC).", "r²SCAN+rVV10 force constants in VASP, 3 runs (103 atoms): 362 to 636 s each on 16 vCPUs (AMD EPYC, Intel Xeon).", "r²SCAN+rVV10 elastic constants in VASP, 4 runs (103 atoms): 418 to 897 s each on 16 vCPUs (AMD EPYC, Intel Xeon).", "HSE06 levels in VASP, 3 runs (103 atoms): 65 to 88 s each on 16 vCPUs (AMD EPYC, Intel Xeon).", "r²SCAN optical spectrum in VASP, 3 runs (103 atoms): 280 to 577 s each on 16 vCPUs (AMD EPYC, Intel Xeon)."]}